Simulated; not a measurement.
{"formula": "MgMoO4", "space_group": "I4_1/amd", "property": "large polarons", "method": {"name": "r²SCAN, by Fröhlich's model and Feynman's solution of it, from the band masses, the Born charges and the vibrations at Γ", "program": "dft", "known_error": "In our tests on six simple semiconductors and halides, the electrons' coupling lay within 20% of the value that follows from measurements in five (listed by Devreese, arXiv:cond-mat/0004497) and was half of it in CuCl (whose measured phonon we took from memory), and holes, edges of d or f bands and compounds of Pb, Bi or Po weren't tested."}, "notes": ["The remaining notes are on the crystal's structure and ground state.", "In a wide-gap oxide of Ti, V, Nb, Ta, Mo or W, the gap in r²SCAN is typically 0 to 15% below the measured edge of absorption, by our tests."], "caution": "Some of these results are doubtful; see the notes after them.", "structure": {"origin_choice": 2, "cell": {"a": 6.725, "c": 6.638}, "sites": [["Mg", "4a", 0, 0.75, 0.125], ["Mo", "4b", 0, 0.25, 0.375], ["O", "16h", 0, 0.0402, 0.2152]], "relaxed_in": "r²SCAN", "starting_structure": "a guess, made by putting other elements into a known structure and scaling its cell"}, "values": {"electron_frohlich_coupling": null, "electron_polaron_binding_meV": null, "electron_polaron_mass_m_e": null, "hole_frohlich_coupling": null, "hole_polaron_binding_meV": null, "hole_polaron_mass_m_e": null, "mean_longitudinal_polar_phonon_meV": null}, "ground_state": {"method": "r²SCAN", "program": "dft", "energy_above_hull_meV_per_atom": 88, "magnetic_order": "none"}, "notes_on_the_results": {"notes": ["A vibration at Γ is imaginary, at 46i cm⁻¹, so the crystal would distort. That vibration's kinetic energy is 65% Mg and 35% O. The model can't be solved with that vibration. ε∞, which doesn't depend on the vibrations, is 3.38.", "The remaining notes are on the crystal's structure and ground state.", "The crystal lies 88 meV per atom above another structure of this formula, a measured one (COD 2300504) in space group C2/m."]}, "run_times": {"this_property": ["r²SCAN DFPT Γ-point phonons, permittivity and Born charges with their ground state (12 atoms, 4×4×4 k-mesh, further k-points of its own for the field's response): 33 s on 16 vCPUs (Intel Xeon).", "r²SCAN single point with band energies, 2 runs (12 atoms, 4×4×4 k-mesh): 5 s (bands at 5 k-points) and 11 s (bands at 49 k-points) on 4 vCPUs (Intel Xeon).", "Together these used 9.9 vCPU-minutes."]}}